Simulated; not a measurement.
{"material": "amorphous B₆₄Al₃₆ oxide", "family": "silicate glasses and oxynitrides", "design": {"base": "Al", "second": "B", "second_percent": 64, "third": null, "third_percent": 0, "fourth": null, "fourth_percent": 0, "nitrogen": 0}, "nominal_atomic_percent": {"Al": 14.4, "B": 25.6, "O": 60.0}, "method": "One cell of this glass, which learned potentials quenched from the melt and DFT then relaxed. One cell's values scatter about the glass's. Springs kept the hot anions from pairing. So fast a quench leaves more disorder than a real glass has, and the composition may really crystallise or unmix. VASP then calculated the cells in r²SCAN+rVV10 at one k-point, without spin. A cell counts as relaxed if no force is over 0.15 eV/Å. A learned potential proposes how the ions follow a strain or a field, and directions in which it slides are pinned. That can leave one cell's modulus a fifth too high. The moduli are Voigt's averages, an upper bound. Neighbours are counted within 1.32 times the cation's usual distance to its three nearest anions, and their means are over the cations. The mean bond length averages each kind of bond's median. The formation energy is from the elements' crystals and molecules, whose runs had their own cutoff and k-meshes, with no correction. The electrons' responses are plain r²SCAN's. The spectrum is of independent electrons on a finer mesh, with the empty bands raised by HSE06's shift. Tauc's line is fitted where α is 30,000 to 200,000 per cm, and no gap is given where it ends well below the cells' lowest transitions. The index is at 633 nm, from ε∞ in a finite field, with that spectrum's dispersion.", "check_against_measurements": {"summary": "Against measurements on dense films and bulk glasses of oxides and oxynitrides, this method's mean error, and its root-mean-square error in a change, were: density 1% low and 5% (45 cases); Young's modulus 18% low and 21% (29 cases); index 1% high and 3% (34 cases); dielectric constant κ 3% low and 37% (76 cases); Tauc gap 13% low and 23% (31 cases, and 1 with no value). Over amorphous materials of all sorts, they were 1% high and 2% for 50 bond lengths, and 1% high and 13% for 53 coordination numbers. No formation energy or thermal conductivity was compared.", "properties": {"density": {"bar": "met", "least_change_taken_as_resolved": "12%"}, "Young's modulus": {"bar": "missed, with an error in a change of 21% (23% among films), against a bar of 11% and 64% for predicting no change", "least_change_taken_as_resolved": "26%"}, "refractive index": {"bar": "missed, with an error in a change of 4.1% among films, against a bar of 3.5% and 19% for predicting no change", "least_change_taken_as_resolved": "7%"}, "dielectric constant κ": {"bar": "missed, with an error in a change of 37% (45% among films), against a bar of 15% and 90% for predicting no change", "least_change_taken_as_resolved": "57%"}, "Tauc gap": {"bar": "missed, with an error in a change of 23%, against a bar of 9% and 39% for predicting no change", "least_change_taken_as_resolved": "26%"}, "mean bond length": {"bar": "missed, with an error in a change of 2.7% among films, against a bar of 2% and 22% for predicting no change", "least_change_taken_as_resolved": "4%"}, "mean coordination number": {"bar": "missed, with an error in a change of 13% (15% among films), against a bar of 10% and 69% for predicting no change", "least_change_taken_as_resolved": "17%"}}}, "atoms_in_the_cell": {"Al": 15, "B": 25, "O": 60}, "density_g_per_cm3": 2.323, "youngs_modulus_gpa": 59.336, "mean_coordination": 3.65, "mean_bond_length_angstrom": 1.586, "formation_energy_ev_per_atom": -2.759, "static_dielectric_constant": 5.101, "refractive_index": 1.545, "tauc_gap_ev": 7.022, "bulk_modulus_gpa": 40.187, "shear_modulus_gpa": 23.66, "electronic_dielectric_constant": 2.358, "hse06_gap_between_levels_at_gamma_ev": 6.522, "failures": [], "structure_from_the_learned_potential": {"cubic_cell_side_angstrom": 10.52, "positions_angstrom": {"Al": [[6.368, 7.289, 6.691], [9.612, 6.715, 6.667], [10.133, 3.978, 8.361], [9.281, 1.245, 8.28], [9.042, 0.694, 5.671], [6.71, 0.186, 8.106], [1.227, 2.225, 6.411], [4.653, 5.226, 7.417], [7.502, 3.933, 1.738], [1.941, 7.136, 4.902], [5.209, 6.718, 4.44], [4.112, 0.834, 6.253], [2.743, 9.587, 10.248], [8.971, 8.854, 7.952], [5.684, 6.033, 1.293]], "B": [[7.811, 3.117, 4.579], [4.62, 10.324, 1.898], [7.111, 2.198, 10.083], [4.949, 7.149, 9.558], [3.07, 1.464, 8.5], [4.92, 2.936, 9.095], [2.364, 2.848, 1.367], [8.187, 7.236, 4.34], [7.151, 9.876, 1.622], [6.928, 8.654, 10.184], [0.572, 1.951, 10.361], [10.406, 8.906, 5.184], [1.177, 2.685, 3.466], [8.787, 5.926, 1.005], [1.681, 5.089, 6.822], [0.054, 4.472, 2.138], [8.42, 3.983, 6.773], [4.138, 8.763, 5.832], [3.325, 6.955, 0.275], [8.619, 9.367, 3.416], [4.64, 1.432, 3.618], [10.033, 6.465, 9.564], [1.934, 6.09, 2.222], [4.717, 3.33, 1.796], [0.23, 10.064, 10.046]], "O": [[8.222, 1.845, 4.778], [10.431, 2.352, 9.213], [1.075, 5.205, 1.65], [7.989, 7.549, 7.187], [3.684, 7.604, 5.109], [8.752, 2.932, 7.601], [7.444, 5.786, 1.164], [5.076, 6.597, 2.763], [5.358, 3.932, 8.302], [5.992, 7.66, 10.429], [9.315, 4.791, 1.656], [10.383, 1.167, 6.741], [5.01, 2.331, 2.632], [9.163, 6.578, 4.948], [6.88, 7.343, 4.753], [2.753, 0.289, 9.031], [1.434, 2.843, 0.371], [8.535, 8.04, 3.222], [2.736, 1.675, 7.117], [4.373, 6.062, 10.504], [9.977, 7.323, 8.513], [2.133, 6.117, 3.529], [4.537, 0.117, 3.233], [2.971, 5.132, 7.099], [8.203, 10.513, 7.101], [3.548, 10.073, 1.161], [7.887, 10.267, 2.725], [7.661, 1.262, 9.213], [1.075, 9.061, 10.259], [3.571, 7.963, 9.849], [5.382, 8.695, 6.36], [10.127, 8.635, 6.476], [0.023, 5.217, 9.475], [3.354, 9.827, 5.903], [5.705, 4.23, 1.492], [4.506, 1.811, 4.886], [3.603, 2.533, 9.136], [5.24, 6.751, 8.277], [5.46, 5.829, 5.987], [3.518, 3.534, 1.17], [9.095, 5.089, 7.262], [5.289, 0.825, 7.508], [7.889, 2.835, 0.443], [0.112, 3.463, 3.023], [2.501, 6.975, 1.298], [1.249, 2.308, 4.728], [7.529, 3.624, 3.39], [0.947, 3.89, 7.103], [5.888, 10.264, 1.321], [0.912, 8.473, 4.491], [7.697, 3.991, 5.663], [9.401, 6.831, 0.241], [1.038, 6.178, 6.227], [9.804, 10.118, 9.023], [2.141, 2.282, 2.588], [9.436, 9.843, 4.52], [0.392, 0.697, 0.315], [7.741, 9.066, 0.69], [5.748, 2.325, 10.012], [7.08, 9.16, 8.935]]}}, "structure_relaxed_by_dft": {"cubic_cell_side_angstrom": 10.533, "positions_angstrom": {"Al": [[6.381, 7.299, 6.696], [9.635, 6.727, 6.677], [10.157, 3.981, 8.371], [9.274, 1.253, 8.292], [9.048, 0.687, 5.678], [6.705, 0.18, 8.102], [1.221, 2.219, 6.428], [4.663, 5.246, 7.423], [7.511, 3.939, 1.748], [1.955, 7.148, 4.91], [5.216, 6.736, 4.442], [4.107, 0.85, 6.256], [2.752, 9.586, 10.273], [8.989, 8.864, 7.957], [5.689, 6.031, 1.3]], "B": [[7.804, 3.114, 4.593], [4.651, 10.313, 1.902], [7.112, 2.198, 10.101], [4.959, 7.163, 9.57], [3.087, 1.463, 8.521], [4.929, 2.962, 9.107], [2.354, 2.864, 1.371], [8.2, 7.25, 4.346], [7.191, 9.892, 1.605], [6.945, 8.662, 10.189], [0.566, 1.955, 10.371], [10.428, 8.919, 5.192], [1.169, 2.682, 3.484], [8.787, 5.93, 1.0], [1.691, 5.092, 6.822], [0.041, 4.483, 2.16], [8.426, 3.997, 6.793], [4.149, 8.785, 5.848], [3.334, 6.957, 0.277], [8.645, 9.387, 3.413], [4.657, 1.416, 3.615], [10.047, 6.473, 9.571], [1.94, 6.095, 2.235], [4.716, 3.326, 1.794], [0.23, 10.075, 10.051]], "O": [[8.215, 1.84, 4.804], [10.445, 2.352, 9.216], [1.057, 5.223, 1.672], [8.003, 7.558, 7.19], [3.695, 7.623, 5.118], [8.749, 2.95, 7.637], [7.44, 5.785, 1.152], [5.09, 6.625, 2.762], [5.375, 3.97, 8.329], [6.003, 7.675, 10.44], [9.31, 4.804, 1.679], [10.376, 1.176, 6.754], [4.992, 2.298, 2.603], [9.186, 6.603, 4.955], [6.89, 7.353, 4.76], [2.788, 0.296, 9.082], [1.424, 2.849, 0.372], [8.532, 8.06, 3.224], [2.723, 1.654, 7.135], [4.389, 6.069, 10.517], [9.993, 7.338, 8.521], [2.152, 6.121, 3.545], [4.58, 0.09, 3.244], [2.986, 5.134, 7.084], [8.205, 10.529, 7.107], [3.575, 10.049, 1.168], [7.94, 10.293, 2.699], [7.657, 1.259, 9.222], [1.08, 9.071, 10.262], [3.575, 7.968, 9.861], [5.394, 8.711, 6.383], [10.143, 8.649, 6.487], [0.025, 5.222, 9.487], [3.359, 9.849, 5.914], [5.709, 4.232, 1.513], [4.507, 1.813, 4.882], [3.611, 2.558, 9.121], [5.245, 6.768, 8.284], [5.465, 5.848, 5.99], [3.512, 3.552, 1.176], [9.125, 5.098, 7.266], [5.285, 0.851, 7.516], [7.892, 2.835, 0.452], [0.105, 3.473, 3.046], [2.514, 6.964, 1.3], [1.243, 2.296, 4.746], [7.52, 3.615, 3.399], [0.955, 3.89, 7.11], [5.919, 10.265, 1.31], [0.923, 8.485, 4.502], [7.702, 3.998, 5.678], [9.398, 6.835, 0.232], [1.042, 6.193, 6.243], [9.813, 10.134, 9.025], [2.131, 2.298, 2.594], [9.451, 9.851, 4.53], [0.388, 0.696, 0.308], [7.771, 9.072, 0.674], [5.75, 2.342, 10.025], [7.081, 9.178, 8.939]]}}, "run_times": ["melt and quench on the learned potential PET-MAD-S 1.6 (with VASP's single points, to correct its pressure), 6 runs (100 atoms): 6,801 to 6,987 s each on 4 vCPUs (AMD EPYC).", "r²SCAN+rVV10 relaxation in VASP, 6 runs (100 atoms): 223 to 419 s each on 16 vCPUs (AMD EPYC, Intel Xeon).", "r²SCAN response to a field in VASP, 4 runs (100 atoms): 695 to 1,258 s each on 16 vCPUs (AMD EPYC, Intel Xeon).", "r²SCAN response to a field in VASP (again, by damped steps, as the Born charges had missed their sum rule) (100 atoms): 1,668 s on 16 vCPUs (AMD EPYC).", "r²SCAN+rVV10 force constants in VASP, 4 runs (100 atoms): 382 to 634 s each on 16 vCPUs (AMD EPYC, Intel Xeon).", "r²SCAN+rVV10 elastic constants in VASP, 6 runs (100 atoms): 567 to 1,588 s each on 16 vCPUs (AMD EPYC, Intel Xeon).", "HSE06 levels in VASP, 4 runs (100 atoms): 111 to 132 s each on 16 vCPUs (AMD EPYC, Intel Xeon).", "r²SCAN optical spectrum in VASP, 4 runs (100 atoms): 345 to 564 s each on 16 vCPUs (AMD EPYC)."]}